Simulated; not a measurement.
{"formula": "HfTaCN", "space_group": "R3m", "property": "plasma frequency and Fermi velocity", "method": {"name": "r²SCAN", "program": "The DFT code and BoltzTraP2 26.3.1", "known_error": "In our tests on 28 metals, its plasma frequencies missed the measured ones by 13% in the median and were mostly too high, most of all in the magnets Fe and FeSn, at 1.7 and 2.6 times the measured."}, "notes": ["BoltzTraP2 interpolated the bands from 1248 irreducible k-points. The sums over the Fermi surface are at 300 K, without spin–orbit coupling. The plasma frequency is Drude's, unscreened. All electrons are taken to have one mean free path λ, which isn't calculated. Correlations that make electrons heavier are left out."], "values": {"plasma_frequency_eV": 6.96, "rms_fermi_velocity_1e5_m_per_s": 8.64, "resistivity_times_mean_free_path_1e-16_ohm_m2": 9.2, "lowest_plasma_frequency_eV": 5.36, "highest_plasma_frequency_eV": 7.64, "resistivity_times_mean_free_path_along_best_axis_1e-16_ohm_m2": 7.81, "resistivity_times_mean_free_path_along_worst_axis_1e-16_ohm_m2": 14.3}, "structure": {"cell": {"a": 3.18, "c": 15.665}, "sites": [["Hf", "3a", 0, 0, 0], ["Ta", "3a", 0, 0, 0.4933], ["C", "3a", 0, 0, 0.7495], ["N", "3a", 0, 0, 0.245]], "relaxed_in": "r²SCAN", "starting_structure": "a calculated one from the Materials Project"}, "ground_state": {"method": "r²SCAN", "program": "dft", "energy_above_hull_meV_per_atom": 65, "magnetic_order": "none"}, "notes_on_the_results": {"notes": ["The plasma frequency is 7.64 eV in the ab plane and 5.36 along c, with a root mean square of 6.96. On their own k-mesh, these sums have 0.28 states per eV and atom at the Fermi level.", "The resistivity times λ is 7.81 × 10⁻¹⁶ Ω m² in the ab plane and 14.3 along c, with a harmonic mean of 9.20."]}, "run_times": {"this_property": ["r²SCAN single point with band energies, 4 runs (4 atoms, 864 k-points): from 11 s (bands at 169 k-points) to 16 s (bands at 320 k-points) on 4 vCPUs (AMD EPYC), summing to 54 s.", "r²SCAN single point with band energies (4 atoms, 864 k-points, bands at 1,248 k-points): 9 s on 16 vCPUs (AMD EPYC).", "BoltzTraP2, band interpolation and Boltzmann transport, 3 runs (4 atoms, 3 bands): from 7 s (169 irreducible k-points) to 19 s (1,248 irreducible k-points) on 4 vCPUs (Intel Xeon), summing to 34 s.", "Together these used 8.3 vCPU-minutes."]}}